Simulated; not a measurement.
{"formula": "CuC3N3H4Br", "space_group": "P-1", "property": "one free layer's structure and bands, and the energy to peel it off the crystal", "method": {"name": "r²SCAN+rVV10, with HSE06 for the gap that is marked so", "program": "dft", "known_error": "In our tests its exfoliation energies lay within the wide scatter of measurements for three crystals and 35% under the one measurement for a fourth, the gaps of 11 monolayers were on average a fifth narrower than tunnelling spectra give on a substrate (which itself narrows them), and the ionisation energies of three dichalcogenides were within 0.15 eV of the usual values on a substrate, so that with the narrow gaps their affinities came out 0.4 to 0.6 eV too large, while wide-gap BN's ionisation energy was 1.5 eV too small. Those tests were all without HSE06."}, "notes": ["Energies are for each Å² that the layer has in the crystal.", "Here k is in the reciprocal vectors of the layer's cell.", "The layer's values leave out spin–orbit coupling.", "The shortest contact between the crystal's layers is H–Br.", "The layer was relaxed with about 14 Å of vacuum between its images, keeping its symmetry, and wasn't tested for distortions or unstable vibrations.", "The space group and the ground state are the bulk crystal's, as are the sizes of the errors in the later notes, though their warnings about the method hold for the layer too.", "The remaining notes are on the crystal's structure and ground state.", "r²SCAN binds monovalent Cu in halides too weakly against divalent Cu and the metal, by 0.3 to 0.5 eV for each Cu atom in our tests against measurement. So it makes the real CuCl, CuBr and CuI unstable, and halides with less Cu too stable.", "r²SCAN+rVV10 puts Cu's and Ag's filled d levels too high, so such a compound's gap is typically 0.6 to 1.1 eV too narrow, and can close."], "caution": "Some of these results are doubtful; see the notes after them.", "values": {"exfoliation_energy_meV_per_Å2": null, "exfoliation_energy_without_relaxing_the_layer_meV_per_Å2": 33.0, "layer_band_gap_eV": null, "layer_spacing_in_the_crystal_Å": 3.87, "shortest_contact_between_layers_Å": 2.74}, "structure": {"free_layer": {"layer_group_in_its_standard_setting": "p-1", "cell": {"a": 5.996, "b": 10.455, "gamma": 103.17}, "columns": ["element", "x", "y", "height_Å"], "atoms": [["Cu", 0.3005, 0.5192, -0.249], ["Cu", 0.6995, 0.4808, 0.249], ["C", 0.114, 0.255, -1.272], ["C", 0.9537, 0.0172, -0.676], ["C", 0.7935, 0.2163, -0.198], ["C", 0.2065, 0.7837, 0.198], ["C", 0.0463, 0.9828, 0.676], ["C", 0.886, 0.745, 1.272], ["N", 0.0619, 0.3688, -1.066], ["N", 0.9507, 0.1559, -0.743], ["N", 0.8549, 0.3434, -0.398], ["N", 0.1451, 0.6566, 0.398], ["N", 0.0493, 0.8441, 0.743], ["N", 0.9381, 0.6312, 1.066], ["H", 0.2671, 0.2415, -1.762], ["H", 0.0604, 0.9959, -1.492], ["H", 0.7817, 0.9573, -0.846], ["H", 0.3584, 0.8324, -0.337], ["H", 0.6416, 0.1676, 0.337], ["H", 0.2183, 0.0427, 0.846], ["H", 0.9397, 0.0042, 1.492], ["H", 0.7329, 0.7585, 1.762], ["Br", 0.6169, 0.6319, -1.616], ["Br", 0.3831, 0.3681, 1.616]], "relaxed_in": "r²SCAN+rVV10"}, "bulk_crystal": {"cell": {"a": 6.063, "b": 6.665, "c": 7.411, "alpha": 83.05, "beta": 71.29, "gamma": 86.72}, "sites": [["Cu", "2i", 0.0165, 0.2598, 0.4766], ["C", "2i", 0.2836, 0.8064, 0.7632], ["C", "2i", 0.3447, 0.1275, 0.6948], ["C", "2i", 0.4446, 0.0528, 0.0899], ["N", "2i", 0.1667, 0.8753, 0.6461], ["N", "2i", 0.2047, 0.0816, 0.6033], ["N", "2i", 0.3982, 0.9595, 0.7964], ["H", "2i", 0.291, 0.6523, 0.8252], ["H", "2i", 0.282, 0.9807, 0.1777], ["H", "2i", 0.4135, 0.2749, 0.6895], ["H", "2i", 0.4101, 0.2125, 0.0547], ["Br", "2i", 0.2244, 0.5438, 0.2511]], "relaxed_in": "r²SCAN+rVV10", "starting_structure": "a measured one from the Crystallography Open Database"}}, "ground_state": {"method": "r²SCAN+rVV10", "program": "dft", "energy_above_hull_meV_per_atom": 232, "magnetic_order": "none"}, "notes_on_the_results": {"notes": ["As the free layer relaxes it breaks or forms bonds (Cu–Cu goes from 3.25 to 2.56 Å), so it's no longer the crystal's layer. The state of the free layer is in doubt, since its cell was still changing at our limit on its steps. So the relaxed layer's figures are unreliable, and none is given as a value. Its structure is given as its runs left it.", "The layer changes its shape when it's freed, with atoms moving by up to 0.9 Å.", "The layer's gap comes out indirect, with its valence top at Γ and its conduction bottom at k = (0.5, −0.5), but by under 0.1 eV, too little for the method to settle.", "In HSE06, by the DFT code, at the same positions and without spin–orbit coupling, the layer's gap is 3.21 eV, direct or nearly so. The crystal's gap in HSE06 is 3.88 eV."]}, "run_times": {"this_property": ["r²SCAN+rVV10 single point, 13 runs (24 atoms): from 7 s (84 k-points) to 12 s (12 k-points, cell with vacuum) on 16 vCPUs (AMD EPYC), summing to 2.1 min.", "r²SCAN+rVV10 relaxation in a fixed cell, 15 runs (24 atoms): from 18 s (12 k-points, cell with vacuum, 10 steps) to 42 s (12 k-points, cell with vacuum, 13 steps) on 16 vCPUs (AMD EPYC), summing to 6.4 min.", "r²SCAN+rVV10 single point with band energies, 3 runs (24 atoms, 12 k-points, cell with vacuum): from 21 s (bands at 45 k-points) to 22 s (bands at 17 k-points) on 16 vCPUs (AMD EPYC), summing to 64 s.", "HSE06 single point (24 atoms, 6 k-points, cell with vacuum): 22 s on 32 vCPUs (AMD EPYC).", "HSE06 single point with band energies (24 atoms, 36 k-points, bands at 5 k-points): 29 s on 16 vCPUs (AMD EPYC).", "Together these used 2.9 vCPU-hours."]}}